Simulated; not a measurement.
{"formula": "BaTiO3", "space_group": "P4mm", "property": "the elastic constants, and the bulk, shear and Young's moduli", "method": {"name": "small strains, starting from the crystal as relaxed in r²SCAN+rVV10", "program": "our DFT code", "run_in": "r²SCAN+rVV10", "as_run": ["Our DFT code strained the relaxed crystal, in r²SCAN+rVV10."], "in_general": "The cell is strained slightly along each independent direction, its atoms are relaxed, and the elastic constants are read from the stresses, in the ground state's own method and magnetic order. The moduli are Hill's means for a dense polycrystal at 0 K. They say how a perfect crystal gives at first, and nothing of when it yields or breaks. Our DFT code, VASP or ABINIT gives the forces and stresses, and our own scripts fit the constants to them. Outside our DFT code they also relax the atoms, and they correct VASP's stress for its cutoff."}, "notes": ["Our DFT code strained the relaxed crystal, in r²SCAN+rVV10."], "caution": "Some of these results are doubtful; see the notes after them.", "values": {"bulk_modulus_in_GPa": null, "shear_modulus_in_GPa": null, "Young's_modulus_in_GPa": null}, "structure": {"cell": {"a": 3.967, "c": 4.065}, "sites": [["Ba", "1a", 0, 0, 0], ["Ti", "1b", 0.5, 0.5, 0.4832], ["O", "1b", 0.5, 0.5, 0.0314], ["O", "2c", 0.5, 0, 0.5182]], "relaxed_in": "r²SCAN+rVV10", "starting_structure": "a measured one from the Crystallography Open Database"}, "notes_on_the_results": {"notes": ["Stiffness: no reliable result. Two cells with opposite strains lie on average 0.52 meV per atom lower than they would if their stress were linear in the strain, so the stresses give no reliable elastic constants. That happens where the atoms are about to shift off their places, and any strain of that kind tips them.", "A linear fit to the stresses all the same gives, in GPa, C₁₁ = 308, C₁₂ = 112, C₁₃ = 93.5, C₃₃ = 145, C₄₄ = 95.8, C₆₆ = 133 (atoms relaxed under strains of about 1%, x along a and y in the plane of a and b). Hill's mean of those gives a bulk modulus of 140 GPa and a shear modulus of 90.0 GPa. These numbers may be far off, and don't count as results."]}, "run_times": {"this_calculation": ["Our DFT code, r²SCAN+rVV10 relaxation in a fixed cell for the elastic constants, 5 runs (5 atoms, 250 k-points): from 6 s (1 step) to 50 s (7 steps) on 4 vCPUs (AMD EPYC), summing to 2.6 min."]}}